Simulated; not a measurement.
{"formula": "Nd10S19", "space_group": "P4_2/n", "property": "point defect", "of": {"defect": "O on S's site", "site": ["S", "8g", 0.0532, 0.1482, 0.5619]}, "method": {"name": "r²SCAN supercell at one k-point, searched from several starting structures in PBEsol, corrected for its size, and set against HSE06's band edges", "program": "VASP 6.6.1, with our DFT code for the band edges and the permittivity, and pydefect 0.10.1 for the correction"}, "notes": ["An electron that might trap itself beside it wasn't sought. Only the nearest neighbours are listed, so longer bonds may be left out.", "The remaining notes are on the crystal's structure and ground state.", "Nd is calculated as trivalent, with its 4f electrons held in the core, so their moment and levels are left out. Its PAW file is pslibrary's, regenerated with an added f projector that was set by agreement with VASP."], "caution": "Some of these results are doubtful; see the notes after them.", "structure": {"origin_choice": 2, "cell": {"a": 8.967, "c": 16.221}, "sites": [["Nd", "4e", 0.75, 0.25, 0.1142], ["Nd", "8g", 0.0408, 0.1517, 0.3774], ["Nd", "8g", 0.0557, 0.1455, 0.8973], ["S", "2a", 0.25, 0.25, 0.25], ["S", "4e", 0.75, 0.25, 0.4342], ["S", "8g", 0.0298, 0.6978, 0.2509], ["S", "8g", 0.049, 0.1517, 0.0737], ["S", "8g", 0.0532, 0.1482, 0.5619], ["S", "8g", 0.0779, 0.612, 0.7501]], "relaxed_in": "r²SCAN", "starting_structure": "a calculated one from the Materials Project"}, "values": {"stable_charges": null, "transition_levels": null, "formation_energy_with_fermi_level_at_valence_band_top_eV": null, "formation_energy_with_fermi_level_in_mid_gap_eV": null}, "ground_state": {"method": "r²SCAN", "program": "our DFT code", "energy_above_hull_meV_per_atom": 0, "magnetic_order_without_4f_moments": "none"}, "notes_on_the_results": {"notes": ["Charges from +2 to −2 were calculated, in a supercell of 116 atoms whose images lie 12.7 Å apart. There, at one mean-value k-point, away from Γ, VASP relaxed 19 defect structures with PBEsol, and then, with r²SCAN, the best at each charge that the defect held. A relaxation stops, often at its first step in the second functional, once it is predicted to gain under 4 meV more in the first or 8 meV in the second, and that gain is counted. One that runs out of steps may have up to 50 meV left. The size correction (after Kumagai and Oba) uses a static permittivity of 15.8 to 18.9 by axis. Of three sites it is on the one that is lowest at a charge of 0, by 0.09 and 0.36 eV in PBEsol. Its other charges were started only there, and on another site its levels may differ. Of the six sites that S has, only three were calculated.", "The band edges are HSE06's, by our DFT code, 1.2 eV apart. Aligned by the mean electrostatic potential, HSE06's valence-band top lies 0.39 eV below r²SCAN's, and its conduction-band bottom 0.06 eV above r²SCAN's, whose gap is 0.75 eV with the supercell's settings. The 4f electrons of Nd are held in the core, so any band edge, level or trapping that they would bring is left out. Unless it is said below, a deep level stays put while those edges move, so its depth changes by that edge's shift.", "The defect's levels aren't settled, since the search for a trapped hole found only one that has at most a quarter of its orbital on any one atom, and whose depth this method can't give.", "What follows is what came out all the same, and none of it is settled. The states that are counted give no level in the gap.", "At a charge of 0, it has 3 Nd at 2.24 to 3.18 Å and 2 S at 3.32 to 3.61 Å, where S had 5 Nd at 2.86 to 2.99 Å and 3 S at 3.42 to 3.46 Å (of which 2 Nd are now 3.47 Å away and 1 S is now 3.81 Å away), and lies 0.6 Å off the site.", "At a charge of +2 it can rearrange, but the best such structure that was found misses being stable by 0.24 eV where it comes nearest: it has 2 S at 1.64 to 3.01 Å and 2 Nd at 2.41 to 2.47 Å, where S had 5 Nd at 2.86 to 2.99 Å and 3 S at 3.42 to 3.46 Å (of which 3 Nd are now 3.56 to 4.61 Å away and 1 S is now 4.74 Å away), and lies 1.5 Å off the site, and one S atom has moved 0.8 Å towards the defect's site.", "Formation energy, not settled: 1.53 eV with the Fermi level in mid-gap (1.53 eV at the valence-band top and 1.53 eV at the conduction-band bottom), under the conditions of growth that favour the defect most, with chemical potentials, counted from the elements at 0 K, of −2.45 eV for O and −0.06 eV for S, in equilibrium with solid NdS₂ from the Materials Project and solid Nd₂O₂S from the Materials Project.", "These further numbers aren't settled. At a charge of +1 the search for a trapped hole found one that is bound by 0.17 eV, but only 12% of it lies on its leading atom. The distortion that traps the hole costs 0.27 eV, so that its light would peak at 0.75 eV.", "The remaining notes are on the crystal's structure and ground state.", "At its size, the gap in r²SCAN is typically 20 to 40% too narrow, by our tests, and can be under half the real one."], "on_the_method": {"known_error": "This sort of defect wasn't checked systematically, but donors' levels deeper than 0.1 eV were 0.4 eV from measured ones on average, and anion vacancies' 0.6 eV; formation energies were 0.5 eV off for Schottky and Frenkel pairs, nearly all in halides, and a like calculation of neutral oxygen vacancies was 0.8 eV off."}}, "run_times": {"this_property": ["Our DFT code, r²SCAN single point (58 atoms, 8 k-points): 35 s on 4 vCPUs (AMD EPYC).", "Our DFT code, HSE06 single point (58 atoms, 4 k-points): 3.5 min on 32 vCPUs (AMD EPYC).", "Our DFT code, r²SCAN single point with band energies (58 atoms, 18 k-points, bands at 4 k-points): 19 s on 16 vCPUs (AMD EPYC).", "Our DFT code, r²SCAN DFPT Γ-point phonons, permittivity and Born charges with their ground state (58 atoms, 36 k-points, 144-point k-mesh for the field's response in a reduced basis): 18 min on one H100 GPU.", "pydefect, finite-size charge corrections, 17 runs: 2 to 4 s each on 4 vCPUs, summing to 42 s.", "Its runs, timed or not, include those on the perfect crystal, and any on an element, but not those behind its hull of competing phases."]}}